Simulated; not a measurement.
{"property": "hyperfine couplings of a paramagnetic defect, as ESR and ENDOR would see them", "host": "monoclinic ZrO₂", "formula": "ZrO2", "defect": "Ga on a site of Zr next to Hf on a site of Zr", "symbol": "Ga_Zr–Hf_Zr", "charge": 0, "spin_S": "1/2", "method": "Every coupling is calculated by DFT, and not measured, in the plane-wave PAW program VASP 6.6.1 (a patched build), with the tensors as in Szász, Hornos, Marsman and Gali (Phys. Rev. B 88, 075202). Each is under its method's name: the screened hybrid HSE06; DD-PBE0, an unscreened hybrid with a share of 1/ε∞ = 0.206 of exact exchange (with ε∞ from r²SCAN in our DFT code); the meta-GGA r²SCAN; or the GGA PBEsol. With less exact exchange a trapped carrier tends to spread further. The cell has 144 sites, on r²SCAN's lattice from our DFT code, with the Γ point alone, a cutoff of 405 eV and the PAW files Ga_d_GW, Hf_sv, O and Zr_sv_GW. The starting structure and the spin came from an earlier search over sites, shapes and spins, in r²SCAN and HSE06 in our DFT code. HSE06 relaxed it at that spin, aiming at forces under 0.05 eV/Å. Each method was then made self-consistent at that one structure and spin, from HSE06's orbitals. The contact term includes VASP's perturbative term for the core's polarisation at O, which VASP finds with a GGA's potential in every method. It leaves out the frozen core's polarisation at Ga, Hf and Zr. No quadrupole coupling is given for Hf, as the field gradient there depends too much on the PAW file or on spin–orbit coupling. The calculation is scalar-relativistic, with no spin–orbit coupling, and so has no g shift and no orbital term. It has no vibrations either. Nuclear spins, moments and abundances are from EasySpin's table, after Stone (IAEA INDC(NDS)-0658 and 0650).", "lab_check": "For nuclei other than transition-metal guests' own, the method passed its check against 73 measured couplings of 45 centres: HSE06's median error in a coupling's size was 7%, with 65 within 30%. DD-PBE0's was 7%, r²SCAN's 10% and PBEsol's 19%. HSE06's median error in 16 measured quadrupole couplings' sizes was 8%, and 58 of 71 centres had the point group of their source's model. Signs weren't checked, and many of the measured values were read from abstracts or from others' tables. Another 8 measured centres have no finished calculation.", "known_error": "In tests in HSE06 on a few centres, the largest coupling of the atom with the most spin changed by up to 7% in a cell twice as large (5 centres, in SiC, AlN, Si₃N₄ and HfO₂), by up to 3% with a higher cutoff and finer grids (9 centres), and by under 1% when relaxed further (10). In the first two of those tests, weaker couplings changed by up to 11% and 6%. All of those were at the Γ point. For five more centres in smaller cells of InGaZnO₄, In₂O₃ and ZnO, three of them at a mean-value point, the higher cutoff and finer grids changed none by over 4%. In narrower gaps the spin reaches further, and the errors are larger: for Se⁺ in Si, in PBEsol, 512 sites on a mesh changed the nearest Si's coupling by about 20%, and a weaker one by over a factor of two. Each PAW file was tested on a few small radicals or free ions, against all-electron X2C in PySCF in the same functional, with the coupling's operator by our own code. Each isotope below has VASP's error in a for the worst test with s-like spin, and for the worst with pure p or d spin, whose a comes from polarisation alone, where there was such a test. Those errors are percentages of the all-electron HSE06 value, and a positive one lies on the side away from zero. With p or d spin, much of r²SCAN's and PBEsol's difference from HSE06 in a is this error in the core's treatment, so b and the atoms' spins compare the functionals more fairly. The field gradients weren't tested in that way. Quadrupole couplings of B, Zn, Ga, Ge and In may be somewhat off. Searching 61 defects again, with three times the random moves, found a lower state at 7 of their 183 stable charges (4%).", "definitions": "Couplings are for H = S·A·I, with the state's whole spin S, and include the sign of the isotope's magnetic moment. The isotropic part a is the contact term. The axial part b is half of the dipolar principal value of largest size, so an axial tensor has a + 2b along its axis and a − b across it. At g = 2, 28.0 MHz splits a line by 1 mT. Vzz is the electric field gradient's principal value of largest size, and η is |Vxx − Vyy|/|Vzz|. In the methods other than HSE06, b and Vzz are from the principal values whose axes lie nearest to HSE06's. An atom's spin is the net spin, in electrons, of all the space that is nearer to it than to any other atom, so a vacancy's is shared among its neighbours. The parts by angular momentum are those within its PAW sphere, which misses much of a diffuse orbital and can take in some of a neighbour's. Places are in Å from the defect's middle. They and the axes are in the Cartesian frame of the primitive cell below. A small v is a vacancy.", "notes": ["The search met a lower state, at this charge or another, in which the host had rearranged further or another defect had formed. That state wasn't taken as a start.", "A small a of Zr is rough, and wasn't used in finding the point group. The couplings were calculated with VASP's fine grid doubled. "], "structure_in_HSE06": {"in_words": "One Ga lies 0.35 Å from a 7-fold site of Zr, with 6 O at 1.91 to 2.17 Å. One Hf lies on a 7-fold site of Zr, with 7 O at 2.04 to 2.27 Å. Those two atoms are 3.73 Å apart.", "atoms_as_element_x_y_z_spin": ["Ga -0.22 -1.41 1.21 -0.01", "Hf 0.22 1.41 -1.21 0.00", "O -1.91 -0.53 1.12 0.02", "O 0.88 -0.05 0.18 0.00", "O 0.48 -0.31 2.76 0.00", "O -1.00 -2.32 -0.43 0.02", "O -0.98 2.86 -0.44 0.00", "O -1.48 0.28 -1.50 0.00", "O 1.28 -2.68 0.56 0.00", "O -0.55 2.08 -3.08 0.00", "O 1.78 2.52 -2.16 0.00", "O -1.34 -2.99 2.17 0.89", "O 1.36 2.44 0.46 0.00", "O 1.32 -0.16 -2.42 0.00", "O 1.04 -2.89 3.30 0.00"]}, "spin_on_all_atoms_by_element": {"HSE06": {"Ga": -0.01, "Hf": 0.0, "O": 1.03, "Zr": -0.03}, "DD-PBE0": {"Ga": -0.01, "Hf": 0.0, "O": 1.03, "Zr": -0.03}, "r²SCAN": {"Ga": -0.01, "Hf": 0.0, "O": 1.04, "Zr": -0.03}, "PBEsol": {"Ga": -0.01, "Hf": 0.0, "O": 1.04, "Zr": -0.04}}, "isotopes": {"⁶⁹Ga": {"I": "3/2", "γ/2π_MHz/T": 10.248, "Q_barn": 0.171, "natural_abundance_percent": 60.108, "tests_on_radicals": {"with s-like spin": {"all_electron_a_in_HSE06_MHz": 1783, "VASP's_error_percent": {"HSE06": -1, "r²SCAN": -3, "PBEsol": 0}}, "with pure p spin": {"all_electron_a_in_HSE06_MHz": -310, "VASP's_error_percent": {"HSE06": 22, "r²SCAN": 31, "PBEsol": 5}}, "VASP's_error_in_b_in_HSE06_percent": -2}}, "¹⁷⁷Hf": {"I": "7/2", "γ/2π_MHz/T": 1.728, "Q_barn": 3.37, "natural_abundance_percent": 18.6, "tests_on_radicals": {"with pure d spin": "none", "with s-like spin": {"all_electron_a_in_HSE06_MHz": 511, "VASP's_error_percent": {"HSE06": 10, "r²SCAN": 10, "PBEsol": 12}}, "VASP's_error_in_b_in_HSE06_percent": -7}}, "¹⁷O": {"I": "5/2", "γ/2π_MHz/T": -5.774, "Q_barn": -0.0256, "natural_abundance_percent": 0.038, "tests_on_radicals": {"with s-like spin": {"all_electron_a_in_HSE06_MHz": -275, "VASP's_error_percent": {"HSE06": 3, "r²SCAN": 15, "PBEsol": 6}}, "with pure p spin": {"all_electron_a_in_HSE06_MHz": -58.8, "VASP's_error_percent": {"HSE06": 5, "r²SCAN": 69, "PBEsol": 19}}, "VASP's_error_in_b_in_HSE06_percent": 2}}, "⁹¹Zr": {"I": "5/2", "γ/2π_MHz/T": -3.975, "Q_barn": -0.176, "natural_abundance_percent": 11.22, "tests_on_radicals": {"with pure d spin": {"all_electron_a_in_HSE06_MHz": 241, "VASP's_error_percent": {"HSE06": 16, "r²SCAN": 58}}, "with s-like spin": {"all_electron_a_in_HSE06_MHz": -255, "VASP's_error_percent": {"HSE06": -12, "r²SCAN": -9, "PBEsol": -10}}, "VASP's_error_in_b_in_HSE06_percent": 0}}}, "about_the_shells": "No symmetry was imposed on the runs. The approximate point group has those of the crystal's operations that keep the nearby atoms within 0.07 Å (0.2 Å in a flexible network, if its bonds match), and the main spins and their couplings within 15%, in HSE06 or on a mesh if one was run. Spins and tensors are averaged over it, since the supercell and its k-point often have less symmetry than the defect. Where they split like nuclei by more than that, the group found is too low. A shell is the nuclei of one element that lie about as far from the defect's middle and whose principal values match within about 5% of the largest, by symmetry or by chance. Its values are their mean, and its place, neighbours and axis are those of one of them. Only the defect's own atoms, those with the most spin and the most strongly coupled are given, and none that lies nearly as close to the defect's image in the next cell. The values are for one frozen structure, whose spin can be gathered on fewer atoms than ESR finds. A real centre that hops or tunnels between like distortions shows their average, and one on another of the host's sites may differ.", "approximate_point_group": "C1", "shells": [{"nucleus": "⁶⁹Ga", "count": 1, "role": "the defect's own", "place_Å": "-0.22 -1.41 1.21", "from_the_nearest_atom_with_the_most_spin_Å": 2.17, "neighbours": "6 O at 1.91 to 2.17 Å", "spin_on_each_atom": {"HSE06": -0.007, "DD-PBE0": -0.007, "r²SCAN": -0.007, "PBEsol": -0.006}, "spin_in_its_sphere_in_HSE06": {"s": -0.002, "p": -0.005, "d": -0.001}, "isotropic_a_MHz": {"HSE06": -40.0, "DD-PBE0": -40.4, "r²SCAN": -42.3, "PBEsol": -48.5}, "axial_b_MHz": {"HSE06": -0.72, "DD-PBE0": -0.7, "r²SCAN": -0.95, "PBEsol": -0.79}, "principal_values_in_HSE06_MHz": [-41.4, -39.6, -39.0], "axis_of_b_in_HSE06": "0.16 0.79 -0.60", "quadrupole_coupling_eQVzz/h_MHz": {"HSE06": 24.4, "DD-PBE0": 24.1, "r²SCAN": 22.6, "PBEsol": 20.2}, "η_in_HSE06": 0.39}, {"nucleus": "¹⁷⁷Hf", "count": 1, "role": "the defect's own", "place_Å": "0.22 1.41 -1.21", "from_the_nearest_atom_with_the_most_spin_Å": 5.76, "neighbours": "7 O at 2.04 to 2.27 Å", "spin_on_each_atom": {"HSE06": 0.0, "DD-PBE0": 0.0, "r²SCAN": 0.0, "PBEsol": 0.0}, "isotropic_a_MHz": {"HSE06": -0.03, "DD-PBE0": -0.05, "r²SCAN": -0.15, "PBEsol": -0.52}, "axial_b_MHz": {"HSE06": 0.01, "DD-PBE0": 0.01, "r²SCAN": 0.01, "PBEsol": 0.0}, "principal_values_in_HSE06_MHz": [-0.06, -0.04, -0.01]}, {"nucleus": "¹⁷O", "count": 1, "role": "the one with the most spin in HSE06", "place_Å": "-1.34 -2.99 2.17", "neighbours": "1 Ga at 2.17 Å and 2 Zr at 2.28 to 2.29 Å", "spin_on_each_atom": {"HSE06": 0.892, "DD-PBE0": 0.872, "r²SCAN": 0.807, "PBEsol": 0.623}, "spin_in_its_sphere_in_HSE06": {"s": 0.013, "p": 0.703}, "isotropic_a_MHz": {"HSE06": -48.2, "DD-PBE0": -44.6, "r²SCAN": -95.3, "PBEsol": -23.6}, "core's_part_of_a_in_HSE06_MHz": 111, "axial_b_MHz": {"HSE06": -129, "DD-PBE0": -127, "r²SCAN": -119, "PBEsol": -89.5}, "principal_values_in_HSE06_MHz": [-307, 82.3, 80.1], "axis_of_b_in_HSE06": "-0.53 0.65 0.55", "quadrupole_coupling_eQVzz/h_MHz": {"HSE06": -14.6, "DD-PBE0": -14.3, "r²SCAN": -13.0, "PBEsol": -8.82}, "η_in_HSE06": 0.26}, {"nucleus": "¹⁷O", "count": 1, "place_Å": "-1.83 -2.35 4.77", "from_the_nearest_atom_with_the_most_spin_Å": 2.72, "neighbours": "3 Zr at 2.05 to 2.21 Å", "spin_on_each_atom": {"HSE06": 0.047, "DD-PBE0": 0.052, "r²SCAN": 0.066, "PBEsol": 0.083}, "spin_in_its_sphere_in_HSE06": {"s": 0.002, "p": 0.043}, "isotropic_a_MHz": {"HSE06": -10.4, "DD-PBE0": -10.0, "r²SCAN": -13.7, "PBEsol": -7.41}, "core's_part_of_a_in_HSE06_MHz": 7.01, "axial_b_MHz": {"HSE06": -8.41, "DD-PBE0": -9.21, "r²SCAN": -11.2, "PBEsol": -13.0}, "principal_values_in_HSE06_MHz": [-27.2, -2.13, -1.76], "axis_of_b_in_HSE06": "-0.19 -0.10 0.98", "quadrupole_coupling_eQVzz/h_MHz": {"HSE06": -1.2, "DD-PBE0": -1.26, "r²SCAN": -1.38, "PBEsol": -1.43}, "η_in_HSE06": 0.97}, {"nucleus": "¹⁷O", "count": 1, "place_Å": "-1.89 -5.67 1.12", "from_the_nearest_atom_with_the_most_spin_Å": 2.93, "neighbours": "3 Zr at 2.03 to 2.18 Å", "spin_on_each_atom": {"HSE06": 0.024, "DD-PBE0": 0.026, "r²SCAN": 0.034, "PBEsol": 0.044}, "spin_in_its_sphere_in_HSE06": {"s": 0.001, "p": 0.022}, "isotropic_a_MHz": {"HSE06": -4.05, "DD-PBE0": -3.86, "r²SCAN": -5.79, "PBEsol": -2.73}, "core's_part_of_a_in_HSE06_MHz": 3.57, "axial_b_MHz": {"HSE06": -4.38, "DD-PBE0": -4.76, "r²SCAN": -5.85, "PBEsol": -7.04}, "principal_values_in_HSE06_MHz": [-12.8, 0.48, 0.18], "axis_of_b_in_HSE06": "0.45 0.89 0.02", "quadrupole_coupling_eQVzz/h_MHz": {"HSE06": -0.96, "DD-PBE0": -0.98, "r²SCAN": -1.05, "PBEsol": -1.03}, "η_in_HSE06": 0.57}, {"nucleus": "⁹¹Zr", "count": 1, "place_Å": "-3.19 -4.30 1.87", "from_the_nearest_atom_with_the_most_spin_Å": 2.28, "neighbours": "7 O at 2.03 to 2.28 Å", "spin_on_each_atom": {"HSE06": -0.011, "DD-PBE0": -0.011, "r²SCAN": -0.012, "PBEsol": -0.011}, "spin_in_its_sphere_in_HSE06": {"s": -0.002, "p": -0.001, "d": -0.008}, "isotropic_a_MHz": {"HSE06": 9.75, "DD-PBE0": 9.21, "r²SCAN": 9.27, "PBEsol": 7.02}, "axial_b_MHz": {"HSE06": 0.62, "DD-PBE0": 0.58, "r²SCAN": 0.61, "PBEsol": 0.41}, "principal_values_in_HSE06_MHz": [11.0, 9.39, 8.87], "axis_of_b_in_HSE06": "0.80 0.59 -0.10", "quadrupole_coupling_eQVzz/h_MHz": {"HSE06": -27.8, "DD-PBE0": -27.2, "r²SCAN": -25.3, "PBEsol": -21.1}, "η_in_HSE06": 0.91}, {"nucleus": "¹⁷O", "count": 1, "place_Å": "-1.91 -0.53 1.12", "from_the_nearest_atom_with_the_most_spin_Å": 2.74, "neighbours": "1 Ga at 1.91 Å and 2 Zr at 2.03 to 2.15 Å", "spin_on_each_atom": {"HSE06": 0.017, "DD-PBE0": 0.02, "r²SCAN": 0.03, "PBEsol": 0.052}, "spin_in_its_sphere_in_HSE06": {"s": 0.001, "p": 0.016}, "isotropic_a_MHz": {"HSE06": -3.39, "DD-PBE0": -3.45, "r²SCAN": -5.33, "PBEsol": -3.64}, "core's_part_of_a_in_HSE06_MHz": 2.56, "axial_b_MHz": {"HSE06": -3.47, "DD-PBE0": -3.94, "r²SCAN": -5.5, "PBEsol": -8.36}, "principal_values_in_HSE06_MHz": [-10.3, 0.17, -0.02], "axis_of_b_in_HSE06": "0.03 0.83 -0.55", "quadrupole_coupling_eQVzz/h_MHz": {"HSE06": -2.35, "DD-PBE0": -2.3, "r²SCAN": -2.05, "PBEsol": -1.84}, "η_in_HSE06": 0.22}, {"nucleus": "⁹¹Zr", "count": 1, "place_Å": "-0.58 -3.85 4.15", "from_the_nearest_atom_with_the_most_spin_Å": 2.29, "neighbours": "7 O at 2.05 to 2.29 Å", "spin_on_each_atom": {"HSE06": -0.012, "DD-PBE0": -0.012, "r²SCAN": -0.013, "PBEsol": -0.012}, "spin_in_its_sphere_in_HSE06": {"s": -0.002, "p": -0.001, "d": -0.009}, "isotropic_a_MHz": {"HSE06": 9.0, "DD-PBE0": 8.7, "r²SCAN": 9.05, "PBEsol": 7.29}, "axial_b_MHz": {"HSE06": 0.58, "DD-PBE0": 0.55, "r²SCAN": 0.59, "PBEsol": 0.41}, "principal_values_in_HSE06_MHz": [10.2, 8.73, 8.11], "axis_of_b_in_HSE06": "0.31 -0.54 0.78", "quadrupole_coupling_eQVzz/h_MHz": {"HSE06": -35.4, "DD-PBE0": -35.1, "r²SCAN": -33.8, "PBEsol": -32.0}, "η_in_HSE06": 0.32}], "agreement_between_methods": {"about": "Each is against HSE06. The overlap is 1 − Σ|s − s′|/Σ(|s| + |s′|) over all atoms, and is 1 where their spins are the same. The counts and the mean are over the shells above that have a principal value of 5 MHz or more in HSE06, and the mean is of the changes' sizes, in the principal value whose axis lies nearest to that of HSE06's largest. DD-PBE0 has nearly HSE06's share of exact exchange in this host, so their agreement is little test.", "DD-PBE0": {"overlap_of_the_atoms'_spins": 0.98, "shells_with_the_same_sign_of_a": "7 of 7", "same_strongest_shell": true, "mean_change_in_the_largest_principal_value_percent": 5}, "r²SCAN": {"overlap_of_the_atoms'_spins": 0.91, "shells_with_the_same_sign_of_a": "7 of 7", "same_strongest_shell": true, "mean_change_in_the_largest_principal_value_percent": 21}, "PBEsol": {"overlap_of_the_atoms'_spins": 0.74, "shells_with_the_same_sign_of_a": "7 of 7", "same_strongest_shell": true, "mean_change_in_the_largest_principal_value_percent": 36}}, "host_crystal": {"space_group": "P2_1/c", "primitive_cell_Å": ["5.1534 0.0000 -0.0098", "0.0000 5.2249 0.0000", "-0.8617 0.0000 5.2606"], "supercell_matrix": [[-1, -2, -1], [1, -2, 1], [-2, 1, 1]], "nearest_image_Å": 12.5}, "run_times": ["a rough start in PBEsol or PBEsol+U, an HSE06 relaxation, and the couplings in HSE06 and then in the three other methods, in VASP (144 atoms): 10,667 s on 16 vCPUs (AMD EPYC)."]}